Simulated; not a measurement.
{"fragment": "CNC(CH2)NC", "formula": "C4H2N2", "face": "CoSi(100)", "about": "Part of a network of reactions for the thermal atomic layer deposition of CoSi on itself. The slab was cut from the crystal at rev-vdW-DF2's lattice (a = 4.419 Å), and is 7.5 Å thick, with its lowest 50% of atoms held and Co and Si outermost. In rev-vdW-DF2 it had the lowest surface energy, by only 1 to 3%, of 29 endings of 6 low-index faces that aren't polar, each in its smallest cell, at chemical potentials midway between those of the film's equilibria with its two neighbouring solids. In rev-vdW-DF2's tests of this slab with Cl, CO and an adatom, a finer k-mesh than the energies' moved an energy of adsorption by up to 0.008 eV (0.5%), a wider cell (where the site was the same) by 0.005 eV (0.3%), and more held layers by 0.01 eV (0.7%), where the percentages are of those energies' mean size. The clean slab has no moment in rev-vdW-DF2, but r²SCAN+rVV10 has a magnetic state that is 20 meV an atom lower, which isn't used.", "method": "Plane-wave PAW DFT. rev-vdW-DF2 made the structures and vibrations, from starts that learned potentials proposed, and r²SCAN+rVV10, optB88-vdW and RPBE are single points on those structures. optB88-vdW is close kin to rev-vdW-DF2, so their agreement shows little, and RPBE has no dispersion, so it binds large fragments too weakly. A star marks what is adsorbed. Each fragment is alone in its cell on a clean face, where a film that grows is crowded and rough. Energies are electronic, with no zero-point energy unless they say so. The slab is Co48Si48, with its lowest 48 atoms held, in a cell of 1.17 nm² by 25 Å, with a dipole correction. Its k-mesh is 2×2 shifted for structures and 3×3 for energies, which are extrapolated from a Gaussian smearing of 0.2 eV. Each energy had a search for lower electronic states. rev-vdW-DF2's also tested for a magnet, and the other methods have spin only where it found one. Free molecules and solids were relaxed in rev-vdW-DF2 too, in cells and meshes of their own, and each method has one cutoff for them and the slab. Atoms count as bonded within 1.22 times the sum of their covalent radii plus 0.1 Å, and hollows of different stacking aren't told apart. Wavenumbers are with the slab held still, so by the reduced mass the stretch of a bond to one of its atoms is too low, by up to about half where that atom is much the lighter.", "search": "The learned potential PET-MAD relaxed 112 starts, which were made by docking it at random sites. It then tried 96 changes to the lowest. Another learned potential relaxed 144 more starts. DFT relaxed 3 of the proposed structures.", "known_errors": ["Against 9 binding energies of H, O and small molecules on Ru, Rh and Ir, derived from measurements, the mean absolute error was 0.33 eV (29% of the mean size) in rev-vdW-DF2, 0.49 (43%) in r²SCAN+rVV10, 0.33 (29%) in optB88-vdW and 0.29 (25%) in RPBE. In rev-vdW-DF2, all of them were too strong. RPBE's error is mostly that of NH₃ and two alkanes, which it binds too weakly or not at all. In rev-vdW-DF2, 7 differences between them of over 0.2 eV (0.61 on average) were 25% off, and 100% had the right sign. So rev-vdW-DF2 missed our pass mark (0.2 eV and 25%, with differences under 50% off and 85% right in sign). Trends between faces are barely tested. No measured case had a halogen, a precursor or a large ligand, or was on Mo or a compound.", "A random 75 early fragments were searched again, about three times as hard and from another seed. In rev-vdW-DF2 that found a state over 0.1 eV lower (3% of a mean formation energy) in 6 of them, by at most 0.8 eV. The larger ones among them had had about 50 to 65 starts on PET-MAD, where later ones have 112."], "first_starts_that_became_something_else_on_PET-MAD": {"cyclo[C(CH2)NCCN]*": 1}, "formation_energy_eV": {"reaction": "4 CH4(g) + 2 NH3(g) → CNC(CH2)NC* + 10 H2(g)", "rev-vdW-DF2": 6.66, "r²SCAN+rVV10": 7.51, "optB88-vdW": 6.49, "RPBE": 7.94, "range": "1.45 eV, 20% of their mean size (1.02 eV without RPBE)", "signs": "agree"}, "in_rev-vdW-DF2": {"bonded": "C to 1 Co (×2)", "bonds_to_the_slab_Å": {"C1–Co(s)": [1.76], "C8–Co(s)": [1.76]}, "own_bonds_Å": {"C1–N2": 1.2, "N2–C3": 1.39, "C3–C4": 1.34, "C4–H5": 1.09, "C4–H6": 1.09, "C3–N7": 1.39, "N7–C8": 1.21}, "bader_charge_e": -0.46, "bader_charges_e": {"C1": 0.67, "N2": -1.39, "C3": 0.85, "C4": 0.03, "H5": 0.06, "H6": 0.06, "N7": -1.38, "C8": 0.64}, "work_function_eV": {"clean": 4.79, "with_it": 4.41}, "d_band_centre_of_the_bonded_atoms_when_clean_eV": -1.05, "largest_move_of_a_slab_atom_Å": 0.2, "wavenumbers_cm-1": "48 84 109 114 230 317 383 405 408 419 529 577 590 692 838 871 936 1198 1368 1616 1855 1978 3103 3202", "poses_and_their_eV_above_it_on_the_structures_mesh": [["C to 1 Co (×2)", 0.0], ["C to 1 Co (×2)", 0.02], ["C to 1 Co (×3)", 0.24]], "structure_Å": "C1 0.00 0.00 1.76; N2 0.31 0.39 2.85; C3 1.10 1.23 3.61; C4 1.02 1.28 4.96; H5 0.32 0.64 5.48; H6 1.66 1.95 5.52; N7 1.98 2.03 2.90; C8 2.36 2.32 1.79; Co(s) -0.33 -0.42 0.08; Co(s) 2.72 2.62 0.09"}, "run_times": ["a search for a fragment's poses with the learned potential PET-MAD (104 atoms): 848 s on 16 vCPUs (AMD EPYC).", "relaxations with a learned potential, and not DFT (104 atoms): 19 s on one shared H100.", "rev-vdW-DF2 relaxation of a slab, 4 runs (96 to 104 atoms): 26 to 445 s each on 16 vCPUs (AMD EPYC, Intel Xeon).", "rev-vdW-DF2 single point on a slab, with a search for lower electronic states, 3 runs (96 to 104 atoms): 18 to 724 s each on 16 vCPUs (AMD EPYC, Intel Xeon).", "r²SCAN+rVV10 single point on a slab, with a search for lower electronic states, 2 runs (96 to 104 atoms): 173 to 422 s each on 16 vCPUs (AMD EPYC, Intel Xeon).", "optB88-vdW single point on a slab, with a search for lower electronic states, 2 runs (96 to 104 atoms): 42 to 153 s each on 16 vCPUs (AMD EPYC, Intel Xeon).", "RPBE single point on a slab, with a search for lower electronic states, 2 runs (96 to 104 atoms): 36 to 43 s each on 16 vCPUs (AMD EPYC).", "rev-vdW-DF2 force constants of an adsorbate by finite differences in the DFT code, 2 runs (104 atoms): 375 to 694 s each on 16 vCPUs (AMD EPYC, Intel Xeon)."]}